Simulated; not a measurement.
{"material": "amorphous SiO₂/largely crystalline HfO₂ with an oxide layer of 75% Sc and 25% Ge", "family": "dipole layers between amorphous silica and largely crystalline hafnia", "design": {"dopant": "Ge", "codopant": "Sc", "share": 75}, "added_cations_1e14_per_cm2": {"Ge": 1.81, "Sc": 5.44}, "method": "Learned potentials made this structure. NEP89 quenched the two films, and PET-MAD relaxed them, and then, with every mass set to 25 u, melted the middle of the stack at 5000 K, held it at 3200 K for 4.5 ps, cooled it to 1400 K in 9 ps and then to 100 K, and relaxed it. r²SCAN at 500 eV (PAW, Γ point, dipole correction) then relaxed it for up to 12 steps, towards 0.12 eV/Å. Atoms tagged 0 stayed where the potentials put them, and those tagged 2 moved as one body. The undoped stacks' and crystalline oxides' values were calculated beforehand in the DFT code, with the same PAW files. A threshold shift is the vacuum step of a blank, which is the same stack with a layer of HfO₂, less this stack's.", "check_against_measurements": "This method missed its check: for six elements, differences between mean shifts were 0.32 V off, where 0.25 was allowed and predicting no change gives 0.44. That supports a large change's direction, and not its size. The other quantities are unchecked. No measured shift was compared for Ge. Measured with Sc alone, in other stacks: −0.05 V for a whole film of its oxide, with fixed charge taken out (Adachi et al., ECS Transactions 11(4), 157, 2007).", "limits": "There is no silicon channel, gate metal or fixed charge, and the layer was put at the interface by hand. The potentials have no explicit long-range electrostatics. PET-MAD's energies favour large dipoles more than r²SCAN's do, so it probably exaggerates differences between layers. The slab's free faces can set its gap. The melt's height is fixed by an assumed volume for each oxide, which the added thickness mostly repeats.", "note": "This is one small glass. Its step scatters from glass to glass by 0.6 to 1.2 V, depending on the layer, so only the mean of many is a prediction. A state's shares are as the DFT code divides it among the atoms, and another division would give other shares.", "zero_of_the_shifts": "The blank only adds HfO₂ to HfO₂, which should shift nothing, yet its vacuum step lies 0.26 ± 0.05 V from that of the stack with no layer, for an unknown cause. So the zero of these shifts is unsure by about that much, and those from the blank were mostly more negative than the measured ones. This layer's mean shift is negative from the blank and positive from the stack with no layer, so the calculation doesn't show which way it moves a threshold.", "threshold_shift_of_all_cells_V": {"mean": -0.05, "standard_error": 0.074, "cells": 128, "mean_from_the_stack_with_no_layer": 0.215}, "r2SCAN": {"vacuum_step_hafnia_less_silica_eV": -0.634, "slab_gap_eV": 4.054, "highest_filled_state_shares": {"O": 0.94, "Si": 0.0, "Hf": 0.06, "Ge": 0.0, "Sc": 0.0}, "lowest_empty_state_shares": {"O": 0.5, "Si": 0.04, "Hf": 0.15, "Ge": 0.09, "Sc": 0.22}, "threshold_shift_V": -0.162, "largest_force_left_eV_per_angstrom": 0.492, "dopants": {"Ge": {"effective_coordination_number": 3.94, "oxygen_bond_angstrom": 1.754, "share_of_its_oxygens_on_Si": 0.5, "share_of_its_oxygens_on_Hf": 0.38}, "Sc": {"effective_coordination_number": 4.4, "oxygen_bond_angstrom": 2.039, "share_of_its_oxygens_on_Si": 0.22, "share_of_its_oxygens_on_Hf": 0.74}}, "Si_O_Si_bridges": 42, "oxygens_on_one_Si": 12, "O_O_bonds": 0}, "structure_from_the_learned_potentials": {"cell_angstrom": [10.5, 10.5, 29.0], "elements": "O Si O O Si O O O Si O O O Si Si O O Si O O Si Si Si O O O O O O O Si Si O O Si O Si Si O Si O O O O O O O Si O O Si O Si O Si O Si O O O Si O O O Si O O Si Si O O O O O O Hf O O Hf O Hf O Hf O O Hf O O O O O O Hf O O Hf Hf O O Hf O Hf O O O O O O Hf Hf Hf O Hf O Hf Hf O Hf O O O O Hf O O O Hf Hf O O Hf O O O Hf O O Hf O O O Hf O O O O Ge Sc Sc O Sc Sc O O O O O Sc O Ge O Sc O O O O", "tags": "111010011110011110000000011011011100110100001000111110100110100100001011222122221211212122112121111122112111112221121122112212211222121112221221111111111111111111111", "positions_angstrom": [[0.268, 8.624, 12.777], [0.5, 8.71, 11.212], [5.9, 6.052, 9.409], [5.727, 4.44, 7.577], [6.179, 8.078, 11.305], [9.86, 3.636, 6.178], [4.069, 10.345, 7.916], [7.535, 7.676, 10.51], [1.949, 0.748, 11.039], [6.826, 3.752, 9.886], [6.206, 7.263, 12.711], [3.89, 1.062, 5.574], [5.192, 7.603, 6.362], [5.922, 0.704, 11.322], [0.716, 4.834, 10.264], [3.103, 5.995, 9.568], [1.463, 6.124, 9.602], [2.062, 2.992, 5.926], [9.553, 6.292, 6.336], [6.739, 4.906, 8.735], [4.602, 10.347, 6.371], [10.162, 10.208, 6.803], [0.714, 2.523, 8.114], [4.682, 3.587, 5.489], [3.867, 2.398, 7.832], [8.223, 8.066, 14.333], [0.82, 3.185, 12.327], [0.279, 1.008, 6.006], [8.836, 2.102, 9.476], [8.495, 8.616, 9.625], [3.622, 2.554, 6.212], [0.966, 7.334, 10.524], [7.168, 1.798, 11.695], [6.781, 7.367, 14.268], [6.201, 0.14, 6.538], [4.479, 6.776, 9.205], [0.613, 5.643, 14.202], [0.579, 1.43, 10.534], [4.22, 1.172, 8.858], [3.11, 1.246, 10.05], [7.399, 4.626, 5.601], [4.439, 8.884, 5.664], [8.222, 4.952, 8.048], [5.248, 6.187, 5.567], [5.57, 1.107, 9.776], [1.017, 6.368, 8.043], [5.783, 4.693, 5.985], [9.318, 7.638, 8.671], [10.058, 6.018, 15.412], [10.491, 4.35, 11.653], [5.715, 8.333, 15.003], [2.272, 7.929, 14.927], [1.766, 9.668, 10.848], [8.778, 4.847, 6.502], [4.768, 0.796, 12.465], [7.301, 9.563, 7.041], [8.658, 9.953, 6.262], [10.35, 5.531, 12.781], [1.87, 6.61, 14.038], [10.303, 7.266, 7.427], [6.446, 9.695, 11.502], [10.142, 0.188, 8.357], [4.367, 7.405, 7.732], [7.96, 2.868, 10.601], [7.586, 9.566, 8.644], [0.325, 8.695, 6.773], [10.347, 1.604, 9.125], [0.586, 2.57, 6.498], [8.946, 3.842, 11.41], [6.732, 8.081, 6.639], [9.598, 9.303, 10.586], [4.802, 7.898, 10.418], [8.85, 9.73, 21.496], [5.351, 7.007, 21.695], [1.852, 8.481, 23.081], [0.125, 3.028, 19.48], [3.593, 2.086, 23.505], [0.098, 0.645, 21.975], [5.344, 4.478, 21.499], [0.098, 5.894, 21.982], [6.964, 0.7, 15.713], [5.353, 8.481, 23.086], [5.037, 3.37, 17.682], [7.068, 8.334, 19.917], [7.099, 0.643, 21.982], [1.212, 1.808, 15.639], [7.097, 2.083, 23.51], [3.749, 0.462, 19.877], [0.101, 9.776, 23.448], [1.849, 7.007, 21.693], [1.055, 4.155, 14.748], [0.181, 1.705, 18.001], [1.848, 1.757, 21.689], [7.056, 0.423, 19.838], [8.845, 3.23, 23.086], [3.34, 7.214, 18.093], [5.431, 0.814, 17.862], [3.562, 5.717, 19.729], [8.664, 9.77, 19.378], [6.878, 5.869, 15.06], [1.845, 3.229, 23.082], [7.104, 9.777, 23.458], [7.192, 3.211, 19.136], [4.106, 0.628, 15.126], [3.6, 7.337, 23.505], [0.047, 5.589, 19.819], [9.29, 3.259, 17.278], [5.367, 9.856, 16.184], [2.112, 9.729, 19.406], [7.087, 1.929, 17.55], [0.097, 2.082, 23.506], [3.599, 5.894, 21.98], [8.85, 7.008, 21.694], [5.378, 9.616, 19.338], [1.824, 4.471, 19.343], [8.848, 1.76, 21.693], [7.279, 7.145, 18.35], [3.55, 3.24, 19.725], [3.603, 9.779, 23.457], [0.102, 7.335, 23.509], [0.082, 0.134, 19.73], [8.929, 4.34, 19.29], [5.356, 9.728, 21.5], [5.349, 1.756, 21.696], [9.403, 0.598, 13.94], [8.852, 8.481, 23.083], [7.098, 5.892, 21.983], [1.778, 5.787, 17.771], [6.907, 3.372, 16.003], [3.598, 0.643, 21.979], [7.088, 4.525, 23.46], [1.855, 9.728, 21.496], [3.695, 3.849, 15.363], [5.345, 3.231, 23.085], [7.128, 5.643, 19.83], [1.498, 8.195, 18.352], [5.282, 4.462, 19.365], [8.839, 4.48, 21.502], [7.103, 7.333, 23.511], [1.845, 4.478, 21.499], [8.578, 4.554, 15.813], [0.091, 4.525, 23.456], [3.594, 4.528, 23.457], [6.557, 8.904, 17.619], [9.142, 8.149, 18.219], [2.146, 3.312, 15.857], [3.655, 1.863, 18.341], [7.753, 1.622, 14.178], [3.732, 8.352, 19.803], [0.172, 7.069, 17.334], [5.299, 4.665, 16.134], [5.383, 6.046, 17.814], [8.624, 5.662, 17.653], [3.254, 7.343, 16.056], [9.008, 3.174, 14.382], [1.96, 3.197, 17.622], [0.275, 2.162, 13.874], [2.946, 9.02, 13.886], [3.489, 0.174, 13.595], [2.139, 0.958, 12.698], [9.822, 9.123, 14.337], [0.838, 8.428, 15.621], [4.035, 9.234, 17.626], [1.932, 0.702, 18.047], [8.835, 0.755, 17.88]]}, "structure_after_r2SCAN": {"cell_angstrom": [10.5, 10.5, 29.0], "elements": "O Si O O Si O O O Si O O O Si Si O O Si O O Si Si Si O O O O O O O Si Si O O Si O Si Si O Si O O O O O O O Si O O Si O Si O Si O Si O O O Si O O O Si O O Si Si O O O O O O Hf O O Hf O Hf O Hf O O Hf O O O O O O Hf O O Hf Hf O O Hf O Hf O O O O O O Hf Hf Hf O Hf O Hf Hf O Hf O O O O Hf O O O Hf Hf O O Hf O O O Hf O O Hf O O O Hf O O O O Ge Sc Sc O Sc Sc O O O O O Sc O Ge O Sc O O O O", "tags": "111010011110011110000000011011011100110100001000111110100110100100001011222122221211212122112121111122112111112221121122112212211222121112221221111111111111111111111", "positions_angstrom": [[0.337, 8.659, 12.755], [0.524, 8.756, 11.185], [5.906, 6.068, 9.392], [5.727, 4.44, 7.577], [6.126, 8.242, 11.221], [9.86, 3.636, 6.178], [4.069, 10.345, 7.916], [7.491, 7.72, 10.51], [1.93, 0.845, 11.016], [6.89, 3.832, 9.94], [6.072, 7.641, 12.708], [3.89, 1.062, 5.574], [5.192, 7.603, 6.362], [5.995, 0.872, 11.228], [0.74, 4.883, 10.187], [3.125, 5.978, 9.559], [1.502, 6.168, 9.578], [2.062, 2.992, 5.926], [9.553, 6.292, 6.336], [6.739, 4.906, 8.735], [4.602, 10.347, 6.371], [10.162, 10.208, 6.803], [0.714, 2.523, 8.114], [4.682, 3.587, 5.489], [3.867, 2.398, 7.832], [8.155, 8.882, 13.973], [1.015, 3.508, 12.409], [0.279, 1.008, 6.006], [8.844, 2.155, 9.408], [8.492, 8.617, 9.627], [3.622, 2.554, 6.212], [1.048, 7.416, 10.464], [7.3, 1.879, 11.634], [6.754, 8.131, 14.136], [6.201, 0.14, 6.538], [4.479, 6.776, 9.205], [0.609, 6.299, 13.959], [0.553, 1.551, 10.556], [4.22, 1.172, 8.858], [3.11, 1.265, 10.021], [7.399, 4.626, 5.601], [4.439, 8.884, 5.664], [8.222, 4.952, 8.048], [5.248, 6.187, 5.567], [5.604, 1.267, 9.697], [1.017, 6.368, 8.043], [5.783, 4.693, 5.985], [9.318, 7.638, 8.671], [9.948, 6.913, 14.913], [10.593, 4.525, 11.632], [5.768, 9.291, 14.711], [2.532, 8.305, 14.799], [1.724, 9.776, 10.809], [8.778, 4.847, 6.502], [4.89, 1.073, 12.376], [7.301, 9.563, 7.041], [8.658, 9.953, 6.262], [10.436, 5.863, 12.553], [2.043, 6.989, 13.939], [10.303, 7.266, 7.427], [6.435, 9.846, 11.296], [10.142, 0.188, 8.357], [4.367, 7.405, 7.732], [8.071, 2.956, 10.572], [7.586, 9.566, 8.644], [0.325, 8.695, 6.773], [10.347, 1.604, 9.125], [0.586, 2.57, 6.498], [9.091, 3.869, 11.408], [6.732, 8.081, 6.639], [9.596, 9.302, 10.584], [4.771, 7.955, 10.346], [9.112, 10.705, 21.25], [5.613, 7.982, 21.449], [2.114, 9.456, 22.835], [0.335, 3.938, 19.331], [3.855, 3.06, 23.258], [0.359, 1.62, 21.728], [5.606, 5.453, 21.252], [0.36, 6.869, 21.736], [7.024, 1.531, 15.54], [5.615, 9.455, 22.839], [5.091, 4.306, 17.46], [7.344, 9.259, 19.64], [7.361, 1.618, 21.736], [1.351, 2.562, 15.618], [7.358, 3.058, 23.264], [4.008, 1.362, 19.653], [0.363, 10.751, 23.202], [2.111, 7.982, 21.447], [0.819, 4.901, 14.846], [0.417, 2.545, 17.868], [2.109, 2.732, 21.443], [7.326, 1.36, 19.546], [9.107, 4.205, 22.84], [3.602, 8.029, 17.911], [5.611, 1.679, 17.649], [3.783, 6.62, 19.529], [8.916, 10.648, 19.145], [6.914, 6.764, 15.058], [2.107, 4.204, 22.836], [7.366, 10.752, 23.212], [7.349, 4.12, 18.901], [4.019, 1.224, 14.951], [3.862, 8.312, 23.258], [0.266, 6.564, 19.475], [9.469, 4.055, 17.158], [5.442, 10.717, 16.011], [2.413, 10.579, 19.165], [7.336, 2.741, 17.368], [0.359, 3.057, 23.26], [3.86, 6.869, 21.734], [9.112, 7.982, 21.448], [5.614, 10.498, 19.128], [2.072, 5.323, 19.144], [9.11, 2.735, 21.446], [7.507, 8.0, 18.087], [3.773, 4.125, 19.552], [3.865, 10.754, 23.21], [0.364, 8.309, 23.263], [0.323, 1.053, 19.491], [9.133, 5.213, 19.07], [5.618, 10.702, 21.254], [5.611, 2.731, 21.45], [9.676, 0.891, 13.941], [9.114, 9.456, 22.836], [7.36, 6.867, 21.737], [2.081, 6.579, 17.541], [7.08, 4.327, 15.984], [3.86, 1.618, 21.733], [7.35, 5.5, 23.213], [2.117, 10.703, 21.249], [3.719, 4.644, 15.12], [5.607, 4.206, 22.838], [7.411, 6.565, 19.594], [1.725, 8.942, 18.338], [5.516, 5.335, 19.129], [9.101, 5.454, 21.255], [7.364, 8.308, 23.264], [2.107, 5.453, 21.253], [8.809, 5.206, 15.616], [0.352, 5.5, 23.209], [3.856, 5.503, 23.21], [6.587, 9.647, 17.373], [9.334, 9.053, 17.924], [2.199, 4.143, 15.69], [3.856, 2.762, 18.126], [7.983, 1.875, 13.93], [4.056, 9.217, 19.612], [0.395, 7.762, 17.459], [5.351, 5.585, 15.93], [5.604, 6.899, 17.67], [8.908, 6.497, 17.402], [3.678, 7.826, 15.841], [9.038, 3.506, 14.336], [2.097, 4.035, 17.465], [0.351, 2.534, 13.937], [3.112, 9.355, 13.676], [3.59, 0.516, 13.464], [2.189, 1.182, 12.598], [9.967, 9.342, 14.319], [1.164, 8.843, 15.562], [4.065, 10.089, 17.426], [2.181, 1.563, 17.861], [9.07, 1.57, 17.61]]}, "run_times": ["melt and quench of 2 cells with the learned potential PET-MAD, 64 runs (165 atoms): 1,991 to 5,880 s each on 4 vCPUs (AMD EPYC, Intel Xeon).", "r²SCAN relaxation, 128 runs (165 atoms): 129 to 1,307 s each on 16 vCPUs (AMD EPYC, Intel Xeon).", "HSE06 single point, 4 runs (165 atoms): 437 to 1,139 s each on 16 vCPUs (AMD EPYC, Intel Xeon)."]}